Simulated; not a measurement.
{"formula": "Hf4Mn3Ru", "space_group": "P4/mmm", "property": "Bader charges", "method": {"name": "r²SCAN, with Bader's analysis of the density", "program": "our DFT code", "known_error": "In our tests on over 100 crystals, our DFT code's and VASP's mean charges of an element differed by 0.01 e in the median, and by about 0.3 e at most, in perchlorates, where our DFT code's match a calculation with all the electrons."}, "notes": ["Sites are numbered by element in the order of the structure's list, and are given only where an element's atoms differ by 0.05 e or more.", "A Bader charge is not an oxidation state: in a salt it's usually smaller, and in an alloy it also counts how the atoms share the space.", "Our own script averages the atoms' charges, and gives any maximum of the density on a bond between two like atoms of a non-metal or metalloid to those atoms.", "Electrons between the atoms, as in an electride, count as an atom's unless the density has a maximum there.", "The values leave out spin–orbit coupling.", "The remaining notes are on the crystal's structure and ground state.", "r²SCAN can give a metal moments that are too large, or that the real one lacks, and can choose the wrong order.", "r²SCAN's large moments on Mn made several metals' volumes over 5% too large in our tests."], "caution": "The crystal's structure or ground state is in some doubt; see the notes after the results.", "values": {"mean_charges_e": {"Hf": 1.2, "Mn": -1.05, "Ru": -1.65}, "charges_of_unlike_sites_e": {"Hf1": 1.04, "Hf2": 1.37, "Mn1": -0.79, "Mn2": -1.18}, "mean_basin_volumes_Å3": {"Hf": 14.4, "Mn": 17.6, "Ru": 21.2}}, "structure": {"cell": {"a": 3.197, "c": 12.868}, "sites": [["Hf", "2g", 0, 0, 0.1363], ["Hf", "2g", 0, 0, 0.3731], ["Mn", "1c", 0.5, 0.5, 0], ["Mn", "2h", 0.5, 0.5, 0.2487], ["Ru", "1d", 0.5, 0.5, 0.5]], "relaxed_in": "r²SCAN", "starting_structure": "a calculated one from the Alexandria database"}, "ground_state": {"method": "r²SCAN", "program": "our DFT code", "energy_above_hull_meV_per_atom": 101, "magnetic_order": "ferromagnetic", "kind_of_order_is_decided_in_this_method": false}, "notes_on_the_results": {"notes": ["The remaining notes are on the crystal's structure and ground state.", "The magnetic order is undecided, since the lowest states are too close to rank with confidence."]}, "run_times": {"this_property": ["Our DFT code, r²SCAN single point with Bader charges (8 atoms, 784 k-points, spin-polarised): 3.0 min on 4 vCPUs (AMD EPYC)."]}}